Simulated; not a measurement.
{"fragment": "Al(CH3CH(CH2)CH3)3", "formula": "AlC12H27", "covered_by": "Br*, 14 in the cell, or 6.9 a nm²", "abbreviations": {"CH3CH(CH2)CH3": "isobutyl, C4H9"}, "face": "Al₃Sc(111)", "about": "Part of a network of reactions for the thermal atomic layer deposition of Al3Sc on itself. The slab was cut from the crystal at rev-vdW-DF2's lattice (a = 4.094 Å), and is 7.3 Å thick, with its lowest 50% of atoms held and Al and Sc outermost. In rev-vdW-DF2 it had the lowest surface energy of 9 endings of 5 low-index faces that aren't polar, each in its smallest cell, at chemical potentials midway between those of the film's equilibria with its two neighbouring solids. In rev-vdW-DF2's tests of this slab with Cl, CO and an adatom, a finer k-mesh than the energies' moved an energy of adsorption by up to 0.03 eV (2.3%), a wider cell (where the site was the same) by 0.04 eV (2.8%), and more held layers by 0.11 eV (7.6%), where the percentages are of those energies' mean size.", "method": "Plane-wave PAW DFT in our DFT code. rev-vdW-DF2 made the structures and vibrations, from starts that learned potentials proposed, and r²SCAN+rVV10, optB88-vdW and RPBE are single points on those structures. optB88-vdW is close kin to rev-vdW-DF2, so their agreement shows little. RPBE has no dispersion, so it binds large fragments too weakly, to the slab and to each other. A star marks what is adsorbed. Energies are electronic, with no zero-point energy unless they say so. PET-MAD ran with D3 dispersion. The slab is Al84Sc28, with its lowest 56 atoms held, in a cell of 2.03 nm² by 27.5 Å, with a dipole correction. Its k-mesh is 2×2 shifted for structures and 2×2 shifted for energies, which are extrapolated from a Gaussian smearing of 0.2 eV. Each energy had a search for lower electronic states. rev-vdW-DF2's also tested for a magnet, and the other methods have spin only where it found one. In a bond or a structure the slab's atoms are marked (s) and the layer's (l), and z is from the slab's highest atom under the layer alone. Atoms count as bonded within 1.22 times the sum of their covalent radii plus 0.1 Å, and hollows of different stacking aren't told apart. Wavenumbers are with the slab held still, so by the reduced mass the stretch of a bond to one of its atoms is too low, by up to about half where that atom is much the lighter. The layer is held still too, so the stretch of a heavy atom's bond to one of its light atoms can be several times too low. The layer's copies are spectators, and whatever the equation names is added to them. Every structure has that same count, which stay whole on the slab but are arranged anew, and its energy is taken against the layer alone, as its own search arranged it, which needn't be the lowest way. What is added can squeeze the spectators into the rest of a small cell, which can cost more than on a wide face at this coverage. Only a metal atom that is added, bare or in a complex, may bond to spectators, and not if one of its ligands is their like. Any other bond to one counts as another species, and so as another step. Whether such a layer would form, or last at a process's temperature, isn't tested here.", "the_layer_alone_in_rev-vdW-DF2": {"copies_by_their_bonds": {"Br to 1 Al and 1 Sc": 10, "Br to 2 Al and 1 Sc": 4}}, "known_errors": ["Against 9 binding energies of H, O and small molecules on Ru, Rh and Ir, derived from measurements, the mean absolute error was 0.33 eV (29% of the mean size) in rev-vdW-DF2, 0.49 (43%) in r²SCAN+rVV10, 0.33 (29%) in optB88-vdW and 0.29 (25%) in RPBE. In rev-vdW-DF2, all of them were too strong. RPBE's error is mostly that of NH₃ and two alkanes, which it binds too weakly or not at all. In rev-vdW-DF2, 7 differences between them of over 0.2 eV (0.61 on average) were 25% off, and 100% had the right sign. So rev-vdW-DF2 missed our pass mark (0.2 eV and 25%, with differences under 50% off and 85% right in sign). Trends between faces are barely tested. No measured case had a halogen, a precursor or a large ligand, or was on Mo or a compound.", "In all 26 whole reactions that were checked against tabulated enthalpies (of metal halides, carbonyls and RuO₄), all four methods put the way from the gaseous precursor to the film too far uphill, by a mean 1.6 to 1.9 eV a molecule (47% to 57% of the mean size). Their spread doesn't show this error, and how it's shared among the steps is unknown.", "That check is of clean faces. Among spectators only two values were checked, water's binding among O on Ru and CO's barrier to burning among O on Rh (with 0.44 of a layer, against the measured 0.5), and the mean absolute error was 0.18 eV (20% of the mean size) in rev-vdW-DF2, 0.33 (37%) in r²SCAN+rVV10, 0.18 (21%) in optB88-vdW and 0.27 (30%) in RPBE. These are too few for a pass.", "A lower arrangement may exist. A fragment that is no step's reactant has seldom had such a start.", "Of 161 random states and tops on covered faces, a search twice as long from another seed found one lower by over 0.1 eV for 29 (18%), by 1.12 eV at most, and only a higher one for 25. It found one for 1 of the 2 that had none.", "In 14 random cases with no spin in the narrower cells, VASP's r²SCAN+rVV10 gave the saddles' heights over their two ends within 0.008 eV of this program's on average (1.0% of their mean size), and 0.04 eV at worst."], "search": "The learned potential PET-MAD relaxed 56 starts, and then 48 changes to the lowest. The starts brought the free molecule down onto the layer or into a hole in it, or took its poses from the clean face, so a lower form may lie behind a barrier. Another learned potential relaxed the lowest again. DFT relaxed 4 of the proposed structures.", "reaction": "Al(CH3CH(CH2)CH3)3(g) → Al(CH3CH(CH2)CH3)3*", "its_energy_eV": {"covered": {"rev-vdW-DF2": -0.77, "r²SCAN+rVV10": -0.82, "optB88-vdW": -1.07, "RPBE": 0.62, "range": "1.69 eV, 206% of their mean size (0.30 eV without RPBE)", "signs": "differ, but only by RPBE's"}, "clean": {"rev-vdW-DF2": -1.57, "r²SCAN+rVV10": -1.59, "optB88-vdW": -1.68, "RPBE": 0.37}}, "rise_from_the_clean_face_eV": {"rev-vdW-DF2": 0.8, "r²SCAN+rVV10": 0.77, "optB88-vdW": 0.61, "RPBE": 0.26, "range": "0.54 eV, 89% of their mean size (0.19 eV without RPBE)", "signs": "agree"}, "in_rev-vdW-DF2": {"bonded": "it lies clear of the slab", "bonded_on_the_clean_face": "Al to 1 Al and 1 Sc; C to 1 Sc; H to 1 Sc", "bonds_to_the_slab_Å": "none, and the nearest contact is 3.41 Å", "own_bonds_Å": {"Al1–C2": 1.99, "C2–C5": 1.54, "C5–C7": 1.53, "C5–C11": 1.53, "Al1–C15": 1.99, "C15–C18": 1.54, "C18–C20": 1.53, "C18–C24": 1.53, "Al1–C28": 1.99, "C28–C31": 1.54, "C31–C33": 1.53, "C31–C37": 1.53}, "bader_charge_e": -0.03, "bader_charges_e": {"Al1": 2.21, "C2": -0.68, "C5": 0.09, "C7": 0.01, "C11": 0.02, "C15": -0.67, "C18": 0.09, "C20": 0.02, "C24": 0.02, "C28": -0.68, "C31": 0.09, "C33": 0.02, "C37": 0.02}, "work_function_eV": {"the_layer_alone": 4.82, "with_it": 4.86}, "wavenumbers_cm-1": "27 35 41 45 48 50 53 56 66 79 87 92 107 112 128 179 188 205 235 237 241 252 265 269 313 336 340 365 369 377 402 452 501 525 568 576 630 657 671 792 797 802 897 899 900 930 936 939 941 950 957 990 997 1004 1008 1016 1046 1144 1156 1162 1164 1166 1174 1184 1186 1189 1296 1300 1302 1307 1320 1322 1341 1345 1345 1358 1361 1363 1384 1385 1387 1427 1428 1432 1434 1438 1438 1447 1447 1450 1451 1452 1454 2857 2867 2883 2886 2887 2889 2908 2911 2914 2917 2919 2925 2927 2930 2931 2968 2968 2981 2984 2986 2990 2991 2995 2995 2996 2997 3000", "to_the_nearest_spectators_Å": ["H3–Br(l) 2.94", "H3–Br(l) 3.00", "H39–Br(l) 3.02"], "structure_Å": "Al1 0.00 0.00 5.13; C2 -1.97 -0.14 4.90; H3 -2.10 -0.50 3.86; H4 -2.29 -1.00 5.52; C5 -2.93 1.03 5.15; H6 -3.97 0.69 4.92; C7 -2.64 2.21 4.21; H8 -1.65 2.64 4.42; H9 -3.39 3.01 4.33; H10 -2.66 1.89 3.16; C11 -2.92 1.48 6.61; H12 -3.16 0.64 7.28; H13 -3.66 2.28 6.79; H14 -1.93 1.86 6.90; C15 0.91 -1.77 5.03; H16 1.94 -1.72 5.43; H17 1.03 -2.03 3.95; C18 0.14 -2.91 5.73; H19 -0.88 -2.96 5.31; C20 0.81 -4.27 5.51; H21 0.87 -4.50 4.43; H22 0.25 -5.08 6.00; H23 1.84 -4.27 5.91; C24 0.01 -2.62 7.23; H25 -0.52 -1.67 7.42; H26 1.01 -2.53 7.70; H27 -0.54 -3.41 7.76; C28 0.89 1.75 5.49; H29 0.27 2.27 6.24; H30 0.78 2.35 4.57; C31 2.36 1.79 5.94; H32 2.65 2.85 6.08; C33 2.55 1.09 7.29; H34 3.59 1.16 7.64; H35 1.90 1.53 8.06; H36 2.30 0.02 7.21; C37 3.30 1.20 4.88; H38 4.36 1.32 5.17; H39 3.15 1.69 3.91; H40 3.11 0.12 4.75; Br(l) -1.69 -2.83 2.12; Br(l) -4.52 -0.65 2.09; Br(l) 3.56 4.03 2.05"}, "notes": ["Al(CH3CH(CH2)CH3)3* is bound differently on the clean face (Al to 1 Al and 1 Sc; C to 1 Sc; H to 1 Sc), so the two faces' values are of unlike states."], "run_times": ["a search for a fragment's layers with the learned potential PET-MAD (140 atoms): 2,969 s on 16 vCPUs (Intel Xeon).", "anneals by molecular dynamics, and relaxations with a learned potential, and not DFT (126 atoms): 50 s on one shared H100.", "relaxations with a learned potential, and not DFT, 2 runs (126 to 166 atoms): 2 s each on one shared H100.", "rev-vdW-DF2 relaxation of a slab in our DFT code, 8 runs (126 to 166 atoms): 61 to 659 s each on 16 vCPUs (AMD EPYC, Intel Xeon).", "rev-vdW-DF2 single point on a slab in our DFT code, with a search for lower electronic states, 4 runs (126 to 166 atoms): 50 to 371 s each on 16 vCPUs (AMD EPYC, Intel Xeon).", "a search for a fragment's poses with the learned potential PET-MAD (152 atoms): 2,147 s on 16 vCPUs (Intel Xeon).", "a search for a fragment's poses among spectators with the learned potential PET-MAD (166 atoms): 1,839 s on 16 vCPUs (Intel Xeon).", "r²SCAN+rVV10 single point on a slab in our DFT code, with a search for lower electronic states, 2 runs (126 to 166 atoms): 132 to 569 s each on 16 vCPUs (AMD EPYC, Intel Xeon).", "optB88-vdW single point on a slab in our DFT code, with a search for lower electronic states, 2 runs (126 to 166 atoms): 40 to 110 s each on 16 vCPUs (AMD EPYC, Intel Xeon).", "RPBE single point on a slab in our DFT code, with a search for lower electronic states, 2 runs (126 to 166 atoms): 28 to 70 s each on 16 vCPUs (AMD EPYC, Intel Xeon).", "rev-vdW-DF2 force constants of an adsorbate by finite differences in our DFT code, 7 runs (166 atoms): 911 to 3,712 s each on 16 vCPUs (AMD EPYC, Intel Xeon)."]}